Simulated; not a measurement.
{"formula": "Fe5Co2", "space_group": "I4/mmm", "property": "Bader charges", "method": {"name": "r²SCAN, with Bader's analysis of the density", "program": "our DFT code", "known_error": "In our tests on over 100 crystals, our DFT code's and VASP's mean charges of an element differed by 0.01 e in the median, and by about 0.3 e at most, in perchlorates, where our DFT code's match a calculation with all the electrons."}, "notes": ["Sites are numbered by element in the order of the structure's list, and are given only where an element's atoms differ by 0.05 e or more.", "A Bader charge is not an oxidation state: in a salt it's usually smaller, and in an alloy it also counts how the atoms share the space.", "Our own script averages the atoms' charges, and gives any maximum of the density on a bond between two like atoms of a non-metal or metalloid to those atoms.", "Electrons between the atoms, as in an electride, count as an atom's unless the density has a maximum there.", "The remaining notes are on the crystal's structure and ground state.", "r²SCAN can give a metal moments that are too large, or that the real one lacks, and can choose the wrong order."], "structure": {"cell": {"a": 2.835, "c": 20.005}, "sites": [["Fe", "2a", 0, 0, 0], ["Fe", "4e", 0, 0, 0.1411], ["Fe", "4e", 0, 0, 0.2855], ["Co", "4e", 0, 0, 0.4296]], "relaxed_in": "r²SCAN", "starting_structure": "a calculated one from the Alexandria database"}, "values": {"mean_charges_e": {"Fe": 0.11, "Co": -0.26}, "charges_of_unlike_sites_e": {"Fe1": 0.26, "Fe2": 0.14, "Fe3": 0.0}, "mean_basin_volumes_Å3": {"Fe": 11.3, "Co": 11.9}}, "ground_state": {"method": "r²SCAN", "program": "our DFT code", "energy_above_hull_meV_per_atom": 0, "magnetic_order": "ferromagnetic"}, "run_times": {"this_property": ["Our DFT code, r²SCAN single point with Bader charges (7 atoms, 1,152 k-points, spin-polarised): 75 s on 4 vCPUs (AMD EPYC)."]}}